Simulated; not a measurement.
{"formula": "AuSn4", "space_group": "Ccce", "property": "relaxed structure and ground state", "method": {"name": "PBEsol", "program": "VASP 6.6.1", "in_general": "The crystal is relaxed with density functional theory in VASP, a plane-wave PAW code, using PBEsol, a GGA functional, with spin. DFT starts from a learned potential's guess (PET-MAD or PET-OMat) where that lies near the starting structure, and from the starting structure too where the guess goes far. A few collinear magnetic orders are tried wherever a moment survives, and the relaxation keeps the starting symmetry unless such an order lowers it. All this is at 0 K, for perfectly ordered crystals, without zero-point energy, spin–orbit coupling, a Hubbard U or long-range dispersion forces. VASP gives the energies, forces and stresses, and our own optimiser moves the atoms and the cell, with the stress corrected for the finite cutoff."}, "structure": {"origin_choice": 2, "cell": {"a": 6.525, "b": 11.712, "c": 6.509}, "sites": [["Au", "4a", 0, 0.25, 0.25], ["Sn", "16i", 0.1627, 0.1197, 0.5835]], "relaxed_in": "PBEsol", "starting_structure": "a calculated one from the Materials Project", "before_relaxation": {"space_group": "Ccce", "origin_choice": 2, "cell": {"a": 6.494, "b": 11.966, "c": 6.567}, "sites": [["Au", "4a", 0, 0.25, 0.25], ["Sn", "16i", 0.1645, 0.119, 0.5827]]}}, "values": {"volume_Å3_per_atom": 24.87, "density_g_per_cm3": 8.97, "formation_energy_eV_per_atom": -0.101, "band_gap_eV": 0.0, "magnetic_order": "none"}, "measured": ["Measured at an unlisted temperature, in space group Aea2: a = 6.512 Å, b = 6.516 Å and c = 11.707 Å (Journal of the Less Common Metals, 1984; COD 1510307). The relaxed volume is 0.1% larger. The relaxed crystal is more symmetric than the measured one: its atoms are displaced by up to 0.09 Å."], "notes_on_the_results": {"notes": ["Relaxed AuSn₄: space group Ccce, 10 atoms in the primitive cell, 24.87 Å³ per atom, 8.97 g/cm³", "Neighbours: Au has 8 Sn (4 at 2.86 and 4 at 2.89 Å) [square antiprism]. Sn has 2 Au at 2.86 and 2.89 Å and 7 Sn (2 at 3.03, 3 at 3.44 and 2 at 3.45 Å).", "Formation energy: −0.101 eV per atom, from fcc Au (space group Fm-3m) and white Sn (space group I4_1/amd; PBEsol puts this form 30 meV per atom lower than grey Sn).", "Magnetism: no moments survive from a start with parallel spins.", "Band gap (PBEsol): none, so it is a metal. The density of states at the Fermi level, averaged over about 0.1 eV, is 0.43 per eV per atom."]}, "run_times": {"this_calculation": ["The learned potential PET-MAD, first guess at the structure, which DFT may not use (10 atoms): 12 s on 4 vCPUs (AMD EPYC).", "VASP, PBEsol single point, 2 runs (10 atoms): 68 s (3×3×3 k-mesh, spin-polarised, light settings) and 93 s (200 k-points) on 16 vCPUs.", "The learned potential PET-OMat, finite-difference Hessian to precondition DFT's relaxation, 2 runs (10 atoms): 13 to 14 s each on 4 vCPUs (AMD EPYC).", "VASP, PBEsol relaxation, 2 runs (10 atoms): 3.6 min (96 k-points, 5 steps) and 5.5 min (200 k-points, 4 steps) on 16 vCPUs (Intel Xeon).", "VASP, PBEsol single point with band energies (10 atoms, 180 k-points, bands at 100 k-points): 4.8 min on 16 vCPUs (Intel Xeon).", "Together these used 4.5 vCPU-hours."]}}